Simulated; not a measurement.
{"material": "amorphous Hf₃₅Mg₃₀Al₂₆Ti₉ oxide", "family": "amorphous high-κ oxides", "design": {"base": "Hf", "second": "Mg", "second_percent": 30, "third": "Al", "third_percent": 26, "fourth": "Ti", "fourth_percent": 9, "nitrogen": 0}, "nominal_atomic_percent": {"Al": 10.12, "Hf": 13.62, "Mg": 11.67, "O": 61.09, "Ti": 3.5}, "method": "One cell of this glass, which learned potentials quenched from the melt and DFT then relaxed. One cell's values scatter about the glass's. Springs kept the hot anions from pairing. So fast a quench leaves more disorder than a real glass has, and the composition may really crystallise or unmix. VASP then calculated the cells in r²SCAN+rVV10 at one k-point, without spin. A cell counts as relaxed if no force is over 0.15 eV/Å. A learned potential proposes how the ions follow a strain or a field, and directions in which it slides are pinned. That can leave one cell's modulus a fifth too high. The moduli are Voigt's averages, an upper bound. Neighbours are counted within 1.32 times the cation's usual distance to its three nearest anions, and their means are over the cations. The mean bond length averages each kind of bond's median. The formation energy is from the elements' crystals and molecules, whose runs had their own cutoff and k-meshes, with no correction. The electrons' responses are plain r²SCAN's. The spectrum is of independent electrons on a finer mesh, with the empty bands raised by HSE06's shift. Tauc's line is fitted where α is 30,000 to 200,000 per cm, and no gap is given where it ends well below the cells' lowest transitions. The index is at 633 nm, from ε∞ in a finite field, with that spectrum's dispersion.", "check_against_measurements": {"summary": "Against measurements on dense films and bulk glasses of oxides and oxynitrides, this method's mean error, and its root-mean-square error in a change, were: density 1% low and 5% (45 cases); Young's modulus 18% low and 21% (29 cases); index 1% high and 3% (34 cases); dielectric constant κ 3% low and 37% (76 cases); Tauc gap 13% low and 23% (31 cases, and 1 with no value). Over amorphous materials of all sorts, they were 1% high and 2% for 50 bond lengths, and 1% high and 13% for 53 coordination numbers. No formation energy or thermal conductivity was compared.", "properties": {"density": {"bar": "met", "least_change_taken_as_resolved": "12%"}, "Young's modulus": {"bar": "missed, with an error in a change of 21% (23% among films), against a bar of 11% and 64% for predicting no change", "least_change_taken_as_resolved": "26%"}, "refractive index": {"bar": "missed, with an error in a change of 4.1% among films, against a bar of 3.5% and 19% for predicting no change", "least_change_taken_as_resolved": "7%"}, "dielectric constant κ": {"bar": "missed, with an error in a change of 37% (45% among films), against a bar of 15% and 90% for predicting no change", "least_change_taken_as_resolved": "57%"}, "Tauc gap": {"bar": "missed, with an error in a change of 23%, against a bar of 9% and 39% for predicting no change", "least_change_taken_as_resolved": "26%"}, "mean bond length": {"bar": "missed, with an error in a change of 2.7% among films, against a bar of 2% and 22% for predicting no change", "least_change_taken_as_resolved": "4%"}, "mean coordination number": {"bar": "missed, with an error in a change of 13% (15% among films), against a bar of 10% and 69% for predicting no change", "least_change_taken_as_resolved": "17%"}}}, "atoms_in_the_cell": {"Al": 10, "Hf": 14, "Mg": 12, "O": 61, "Ti": 3}, "density_g_per_cm3": 6.107, "youngs_modulus_gpa": 136.635, "mean_coordination": 5.538, "mean_bond_length_angstrom": 2.008, "formation_energy_ev_per_atom": -3.363, "bulk_modulus_gpa": 114.505, "shear_modulus_gpa": 52.507, "failures": [], "structure_from_the_learned_potential": {"cubic_cell_side_angstrom": 10.45, "positions_angstrom": {"Al": [[3.368, 1.016, 9.64], [2.938, 5.416, 8.924], [7.115, 1.776, 2.532], [2.519, 9.173, 0.189], [5.718, 1.948, 5.016], [8.674, 1.022, 5.085], [5.972, 1.522, 9.681], [0.242, 4.985, 9.819], [10.036, 8.179, 9.136], [0.404, 0.247, 8.402]], "Hf": [[5.53, 4.665, 10.117], [5.968, 7.581, 2.81], [3.757, 9.624, 4.485], [9.9, 5.689, 7.045], [0.713, 1.701, 0.453], [7.156, 3.853, 6.917], [2.795, 6.611, 1.603], [2.167, 4.067, 4.886], [0.644, 9.383, 2.861], [5.485, 8.552, 9.912], [4.663, 6.979, 6.705], [9.992, 8.902, 5.974], [3.575, 1.994, 2.286], [8.295, 10.074, 0.633]], "Mg": [[9.454, 3.767, 4.476], [6.743, 9.613, 4.634], [3.934, 2.916, 7.233], [2.196, 8.569, 7.68], [1.625, 6.857, 4.885], [4.824, 4.928, 4.102], [1.125, 1.251, 5.39], [7.97, 6.551, 10.215], [8.469, 3.045, 9.784], [4.736, 10.137, 7.391], [7.65, 9.251, 7.824], [7.315, 6.546, 5.418]], "O": [[1.316, 4.902, 8.46], [0.568, 5.145, 5.507], [5.49, 1.86, 3.234], [8.698, 7.334, 6.652], [8.899, 4.195, 8.132], [10.177, 3.538, 0.299], [5.201, 0.361, 5.573], [7.664, 4.661, 0.23], [6.635, 5.568, 3.727], [3.572, 8.849, 6.367], [7.806, 0.536, 3.547], [7.32, 1.505, 0.776], [1.131, 10.267, 6.816], [1.787, 5.612, 3.142], [4.366, 6.432, 2.804], [4.567, 1.793, 0.354], [1.569, 8.273, 1.381], [9.501, 5.299, 2.743], [9.611, 9.429, 7.951], [4.547, 1.416, 8.327], [9.421, 8.603, 1.821], [6.61, 3.023, 8.932], [5.805, 8.466, 7.823], [6.2, 5.664, 6.901], [8.426, 8.473, 9.82], [2.4, 2.591, 6.11], [5.221, 3.42, 5.816], [6.664, 10.367, 9.326], [3.671, 9.695, 9.254], [7.758, 7.956, 3.94], [9.612, 0.998, 9.587], [1.094, 5.679, 0.731], [6.021, 6.6, 9.833], [1.689, 1.392, 9.083], [7.334, 2.151, 5.716], [4.223, 4.301, 8.521], [10.326, 10.323, 4.49], [2.283, 8.465, 3.873], [0.746, 3.26, 3.583], [10.361, 7.756, 4.112], [6.602, 9.012, 1.13], [3.953, 8.162, 0.731], [8.041, 3.205, 2.966], [2.683, 0.722, 3.673], [3.31, 6.991, 8.26], [2.471, 0.421, 0.836], [9.871, 2.174, 5.574], [8.141, 9.982, 5.995], [7.558, 6.682, 1.71], [9.79, 6.434, 9.225], [5.662, 4.151, 1.616], [10.194, 0.449, 1.646], [3.385, 5.721, 5.496], [5.583, 7.727, 5.04], [2.007, 2.978, 1.376], [0.814, 7.468, 6.767], [8.431, 4.88, 5.725], [3.55, 3.55, 3.512], [1.123, 9.063, 9.389], [3.6, 5.45, 0.157], [5.209, 9.411, 3.209]], "Ti": [[9.021, 7.183, 2.881], [7.33, 4.713, 2.172], [0.68, 4.451, 2.179]]}}, "structure_relaxed_by_dft": {"cubic_cell_side_angstrom": 10.436, "positions_angstrom": {"Al": [[3.368, 1.02, 9.624], [2.934, 5.407, 8.929], [7.098, 1.778, 2.527], [2.514, 9.159, 0.19], [5.707, 1.948, 5.015], [8.67, 1.012, 5.061], [5.97, 1.52, 9.661], [0.227, 4.968, 9.792], [10.024, 8.171, 9.126], [0.408, 0.246, 8.386]], "Hf": [[5.525, 4.648, 10.109], [5.962, 7.575, 2.796], [3.741, 9.617, 4.478], [9.89, 5.684, 7.039], [0.717, 1.692, 0.449], [7.153, 3.843, 6.902], [2.788, 6.602, 1.604], [2.166, 4.068, 4.874], [0.64, 9.377, 2.86], [5.471, 8.534, 9.885], [4.653, 6.96, 6.697], [9.979, 8.891, 5.965], [3.577, 1.995, 2.274], [8.277, 10.061, 0.648]], "Mg": [[9.448, 3.769, 4.463], [6.723, 9.594, 4.636], [3.929, 2.912, 7.224], [2.194, 8.55, 7.674], [1.615, 6.843, 4.878], [4.824, 4.916, 4.075], [1.121, 1.256, 5.383], [7.96, 6.546, 10.2], [8.46, 3.032, 9.774], [4.726, 10.116, 7.377], [7.645, 9.235, 7.815], [7.301, 6.542, 5.418]], "O": [[1.316, 4.899, 8.443], [0.567, 5.138, 5.495], [5.479, 1.865, 3.236], [8.68, 7.331, 6.653], [8.906, 4.191, 8.137], [10.161, 3.527, 0.301], [5.186, 0.361, 5.566], [7.655, 4.654, 0.231], [6.635, 5.57, 3.724], [3.563, 8.831, 6.357], [7.784, 0.522, 3.53], [7.306, 1.51, 0.773], [1.129, 10.247, 6.795], [1.781, 5.603, 3.138], [4.358, 6.428, 2.807], [4.564, 1.809, 0.348], [1.556, 8.265, 1.384], [9.485, 5.289, 2.735], [9.602, 9.416, 7.941], [4.555, 1.413, 8.314], [9.395, 8.6, 1.833], [6.61, 3.022, 8.913], [5.802, 8.457, 7.811], [6.195, 5.653, 6.902], [8.424, 8.465, 9.822], [2.407, 2.58, 6.089], [5.219, 3.428, 5.808], [6.668, 10.351, 9.318], [3.667, 9.687, 9.238], [7.74, 7.953, 3.931], [9.602, 0.988, 9.581], [1.099, 5.668, 0.712], [6.013, 6.588, 9.834], [1.689, 1.392, 9.067], [7.324, 2.137, 5.712], [4.218, 4.297, 8.506], [10.296, 10.315, 4.482], [2.267, 8.447, 3.877], [0.744, 3.259, 3.565], [10.341, 7.737, 4.115], [6.575, 8.994, 1.127], [3.934, 8.136, 0.714], [8.031, 3.197, 2.976], [2.662, 0.72, 3.653], [3.317, 6.989, 8.274], [2.473, 0.425, 0.832], [9.855, 2.177, 5.556], [8.131, 9.965, 5.984], [7.554, 6.674, 1.705], [9.777, 6.428, 9.212], [5.659, 4.143, 1.629], [10.18, 0.45, 1.651], [3.385, 5.718, 5.489], [5.576, 7.719, 5.041], [2.005, 2.981, 1.368], [0.814, 7.45, 6.765], [8.422, 4.873, 5.721], [3.541, 3.549, 3.497], [1.123, 9.058, 9.378], [3.61, 5.429, 0.172], [5.193, 9.401, 3.204]], "Ti": [[9.009, 7.174, 2.882], [7.334, 4.711, 2.17], [0.682, 4.439, 2.161]]}}, "run_times": ["melt and quench on the learned potential PET-MAD-S 1.6 (with VASP's single points, to correct its pressure), 6 runs (98 to 100 atoms): 3,566 to 4,137 s each on 4 vCPUs (Intel Xeon).", "r²SCAN+rVV10 relaxation in VASP, 6 runs (98 to 100 atoms): 395 to 705 s each on 16 vCPUs (AMD EPYC, Intel Xeon).", "r²SCAN response to a field in VASP, 4 runs (98 to 100 atoms): 922 to 1,753 s each on 16 vCPUs (AMD EPYC, Intel Xeon).", "r²SCAN+rVV10 force constants in VASP, 4 runs (98 to 100 atoms): 589 to 823 s each on 16 vCPUs (AMD EPYC).", "r²SCAN+rVV10 elastic constants in VASP, 6 runs (98 to 100 atoms): 779 to 1,487 s each on 16 vCPUs (AMD EPYC, Intel Xeon).", "HSE06 levels in VASP, 4 runs (98 to 100 atoms): 120 to 173 s each on 16 vCPUs (AMD EPYC, Intel Xeon).", "r²SCAN optical spectrum in VASP, 4 runs (98 to 100 atoms): 463 to 935 s each on 16 vCPUs (AMD EPYC, Intel Xeon)."]}